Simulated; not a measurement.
{"formula": "Ba2Zn2AsPO", "space_group": "Cm", "property": "band gap", "method": {"name": "HSE06, without phonons or spin–orbit coupling, but for the values that name the coupling", "program": "dft", "known_error": "In our tests on 150 semiconductors to which it gave 1 to 4 eV, HSE06 missed the measured gap by 0.3 eV on average, and was up to about 1 eV too narrow in ionic ones."}, "notes": ["Coordinates of k are in the reciprocal axes of the conventional cell."], "values": {"band_gap_eV": 1.56, "gap_type": "direct", "valence_top_at": "zone-boundary point k = (1, 0, 0)", "conduction_bottom_at": "zone-boundary point k = (1, 0, 0)", "least_direct_gap_eV": 1.56, "band_gap_with_spin_orbit_eV": 1.53}, "structure": {"cell": {"a": 12.127, "b": 4.076, "c": 7.43, "beta": 122.44}, "sites": [["Ba", "2a", 0, 0, 0], ["Ba", "2a", 0.0906, 0, 0.5762], ["Zn", "2a", 0.3505, 0, 0.1974], ["Zn", "2a", 0.7364, 0, 0.3608], ["As", "2a", 0.355, 0, 0.5588], ["P", "2a", 0.7386, 0, 0.023], ["O", "2a", 0.5437, 0, 0.2831]], "relaxed_in": "r²SCAN", "starting_structure": "a calculated one from the Open Quantum Materials Database"}, "ground_state": {"method": "r²SCAN", "program": "dft", "energy_above_hull_meV_per_atom": 37, "band_gap_eV": 1.15, "magnetic_order": "none"}, "notes_on_the_results": {"notes": ["The valence bands are as high at Γ, to within 0.01 eV.", "The gap with spin–orbit coupling is HSE06's, less the 0.03 eV that the coupling takes from the gap in r²SCAN on this structure."]}, "run_times": {"this_property": ["HSE06 single point with band energies (7 atoms, 108 k-points, bands at 2 k-points): 29 s on 16 vCPUs (AMD EPYC).", "r²SCAN+SOC single point with band energies (7 atoms, 60 k-points, with a search for the band edges over many further k-points): 32 s on 16 vCPUs (AMD EPYC).", "Together these used 16 vCPU-minutes.", "Of these, the runs added for a study of the band edges with spin–orbit coupling (methods run: r²SCAN+SOC) used 8.5 vCPU-minutes.", "A calculation may also rest on runs that weren't added for it."]}}